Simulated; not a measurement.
{"formula": "Rb2PbCoF6", "space_group": "C2/m", "property": "refractive index and optical absorption", "method": {"name": "r²SCAN+U by independent particles, moved to HSE06's gap, without excitons, local fields, phonons or spin–orbit coupling", "program": "dft", "known_error": "We have no test on magnets, and in our tests on 54 other crystals with direct gaps over 1.2 eV, it missed the refractive index measured below the gap by 3% on average."}, "notes": ["In a magnet one shift for all transitions is crude, and those within an ion's own shell, which colour many such crystals, are missing. If p, d or f levels of Pb form a band edge, spin–orbit coupling mixes them, which can brighten a weak or forbidden transition, though not one that parity forbids, and can shrink the spread between polarisations.", "Spin–orbit coupling, which is left out, narrows the band gap by an estimated 0.12 eV, and may move the onsets by as much.", "The onsets share the error of HSE06's gap. In our tests on 44 magnetic insulators of 3d metals, HSE06 missed the measured gap, mostly an edge of absorption, by 0.7 eV on average, and was usually too wide.", "The remaining notes are on the crystal's structure and ground state.", "In our tests on five chlorides and bromides, the gap in r²SCAN with a U was up to 1.5 eV too narrow. We have tested no fluoride, whose gap may be several eV too narrow.", "With spin–orbit coupling a gap in r²SCAN+U is usually too narrow, so it needn't be nearer the real one than the gap without.", "r²SCAN+U can choose the wrong magnetic order, or give one to a crystal that really has none.", "With a U, an order of the d orbitals can distort a crystal far more than it really does."], "values": {"refractive_index_at_long_wavelengths": 1.59, "electronic_permittivity": 2.54, "refractive_index_at_589_nm": 1.61, "birefringence_at_long_wavelengths": 0.003, "birefringence_at_589_nm": 0.003, "abbe_number": 45, "onset_of_direct_absorption_at_1_per_μm_eV": 5.67, "onset_above_band_gap_eV": 0.63, "onset_of_direct_absorption_at_10_per_μm_eV": 6.13, "direct_absorption_at_589_nm_per_μm": 0, "efficiency_of_an_ideal_solar_cell_0.5_μm_thick_by_direct_absorption_percent": 0.0}, "structure": {"cell": {"a": 10.807, "b": 6.233, "c": 6.31, "beta": 125.06}, "sites": [["Rb", "4i", 0.2466, 0, 0.7421], ["Pb", "2a", 0, 0, 0], ["Co", "2d", 0, 0.5, 0.5], ["F", "4i", 0.2713, 0, 0.2237], ["F", "8j", 0.0274, 0.2677, 0.3007]], "relaxed_in": "r²SCAN+U (U = 2.3 eV on Co)", "starting_structure": "a calculated one from the Alexandria database"}, "ground_state": {"method": "r²SCAN+U", "program": "dft", "energy_above_hull_meV_per_atom": 25, "magnetic_order": "antiferromagnetic"}, "notes_on_the_results": {"notes": ["Every transition is moved up by 1.13 eV, which makes the least direct gap 5.10 eV, as in HSE06. The band gap in HSE06 is 5.04 eV, and without phonons nothing is absorbed between the two.", "The transition across r²SCAN+U's least direct gap is forbidden or nearly so: its Kane energy 2|p|²/m is under 0.01 eV. The first transition at that point whose mean Kane energy is 1 eV or more lies 1.65 eV higher.", "Direct absorption that is under 1 per μm, but can still matter in a thick piece, begins at the least direct gap of 5.10 eV.", "Some polarisation reaches 1 per μm at 5.52 eV, and at 5.69 eV all of them do, a spread of 0.17 eV. The first polarisation lies along b and the last nearly perpendicular to the bc plane, 90° apart. In between, the strongest absorption falls back to 0.52 per μm, at 5.62 eV.", "Up to 12 eV, the mean ε₂, smoothed by 0.1 eV, has peaks of 2.4 at 7.2 eV, 1.5 at 8.1 eV, 2.0 at 8.8 eV and 1.8 at 10.1 eV.", "The remaining notes are on the crystal's structure and ground state.", "The crystal's relaxation began in space group I4/mmm with 10 atoms in the primitive cell, and didn't keep that symmetry."]}, "run_times": {"this_property": ["HSE06 single point with band energies (20 atoms, 18 k-points, bands at 5 k-points, spin-polarised): 72 s on 16 vCPUs (Intel Xeon).", "r²SCAN+U single point with independent-particle optics (20 atoms, 108 k-points, 171 bands, k·p interpolation between the k-points, spin-polarised): 1.8 min on 16 vCPUs (Intel Xeon).", "r²SCAN+U single point with independent-particle optics (20 atoms, 108 k-points, 1 k-point for the optics, 49 empty bands, spin-polarised): 43 s on 16 vCPUs (Intel Xeon).", "Together these used 60 vCPU-minutes."]}}